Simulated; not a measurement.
{"fragment": "HBr", "formula": "HBr", "face": "Mo(111)", "about": "Part of a network of reactions for the thermal atomic layer deposition of Mo on itself. The slab was cut from the crystal at rev-vdW-DF2's lattice (a = 3.149 Å), and is 9.7 Å thick, with its lowest 50% of atoms held. In rev-vdW-DF2 its surface energy is 8% above that of the lowest face that was tried, (110). In rev-vdW-DF2's tests of this slab with Cl, CO and an adatom, a finer k-mesh than the energies' moved an energy of adsorption by up to 0.03 eV (1.5%), a wider cell (where the site was the same) by 0.010 eV (0.6%), and more held layers by 0.06 eV (3.7%), where the percentages are of those energies' mean size.", "method": "Plane-wave PAW DFT. rev-vdW-DF2 made the structures and vibrations, from starts that learned potentials proposed, and r²SCAN+rVV10, optB88-vdW and RPBE are single points on those structures. optB88-vdW is close kin to rev-vdW-DF2, so their agreement shows little, and RPBE has no dispersion, so it binds large fragments too weakly. A star marks what is adsorbed. Each fragment is alone in its cell on a clean face, where a film that grows is crowded and rough. Energies are electronic, with no zero-point energy unless they say so. The slab is Mo84, with its lowest 42 atoms held, in a cell of 1.20 nm² by 27.5 Å, with a dipole correction. Its k-mesh is 2×2 shifted for structures and 3×3 shifted for energies, which are extrapolated from a Gaussian smearing of 0.2 eV. Each energy had a search for lower electronic states. rev-vdW-DF2's also tested for a magnet, and the other methods have spin only where it found one. Free molecules and solids were relaxed in rev-vdW-DF2 too, in cells and meshes of their own, and each method has one cutoff for them and the slab. Atoms count as bonded within 1.22 times the sum of their covalent radii plus 0.1 Å, and hollows of different stacking aren't told apart. Wavenumbers are with the slab held still, so by the reduced mass the stretch of a bond to one of its atoms is too low, by up to about half where that atom is much the lighter.", "search": "The learned potential PET-MAD relaxed 32 starts, which were made by docking it at random sites. It then tried 16 changes to the lowest. Another learned potential relaxed 48 more starts. DFT relaxed 4 of the proposed structures.", "known_errors": ["Against 9 binding energies of H, O and small molecules on Ru, Rh and Ir, derived from measurements, the mean absolute error was 0.33 eV (29% of the mean size) in rev-vdW-DF2, 0.49 (43%) in r²SCAN+rVV10, 0.33 (29%) in optB88-vdW and 0.29 (25%) in RPBE. In rev-vdW-DF2, all of them were too strong. RPBE's error is mostly that of NH₃ and two alkanes, which it binds too weakly or not at all. In rev-vdW-DF2, 7 differences between them of over 0.2 eV (0.61 on average) were 25% off, and 100% had the right sign. So rev-vdW-DF2 missed our pass mark (0.2 eV and 25%, with differences under 50% off and 85% right in sign). Trends between faces are barely tested. No measured case had a halogen, a precursor or a large ligand, or was on Mo or a compound.", "A random 75 early fragments were searched again, about three times as hard and from another seed. In rev-vdW-DF2 that found a state over 0.1 eV lower (3% of a mean formation energy) in 6 of them, by at most 0.8 eV. The larger ones among them had had about 50 to 65 starts on PET-MAD, where later ones have 112."], "first_starts_that_became_something_else_on_PET-MAD": {"Br* + H*": 21}, "adsorption_energy_eV": {"reaction": "HBr(g) → HBr*", "rev-vdW-DF2": -0.45, "r²SCAN+rVV10": -0.51, "optB88-vdW": -0.48, "RPBE": -0.05, "range": "0.46 eV, 123% of their mean size (0.06 eV without RPBE)", "signs": "agree"}, "desorption": {"about": "Whole, by detailed balance with an ideal gas, assuming that every collision sticks with no barrier, on 15 sites a nm². It may react sooner. The adsorbate's atoms vibrate harmonically on a rigid slab, with imaginary modes and those under 50 cm⁻¹ raised to that, which understates the entropy of what is loosely bound.", "°C": [200, 300, 400], "rev-vdW-DF2_zero_point_change_on_adsorbing_eV": 0.02, "free_energy_of_adsorption_at_10_Pa_eV": {"rev-vdW-DF2": [0.58, 0.79, 0.99], "r²SCAN+rVV10": [0.52, 0.73, 0.94], "optB88-vdW": [0.55, 0.76, 0.97]}, "log10_rate_constant_per_s": {"rev-vdW-DF2": [10.1, 10.8, 11.3], "r²SCAN+rVV10": [9.5, 10.3, 10.9], "optB88-vdW": [9.8, 10.6, 11.1], "range": [0.6, 0.5, 0.4]}, "unbound_at_this_structure_or_too_weakly_bound_for_a_rate_in": ["RPBE"]}, "in_rev-vdW-DF2": {"bonded": "Br to 1 Mo", "bonds_to_the_slab_Å": {"Br1–Mo(s)": [2.76]}, "own_bonds_Å": {"Br1–H2": 1.48}, "bader_charge_e": -0.08, "bader_charges_e": {"Br1": -0.17, "H2": 0.09}, "work_function_eV": {"clean": 4.27, "with_it": 3.94}, "d_band_centre_of_the_bonded_atoms_when_clean_eV": -0.09, "largest_move_of_a_slab_atom_Å": 0.06, "wavenumbers_cm-1": "16 32 89 207 412 2080", "structure_Å": "Br1 0.00 0.00 2.53; H2 0.70 0.80 3.55; Mo(s) 0.83 0.90 0.05"}, "run_times": ["a search for a fragment's poses with the learned potential PET-MAD (86 atoms): 146 s on 16 vCPUs (Intel Xeon).", "relaxations with a learned potential, and not DFT (86 atoms): 6 s on one shared H100.", "rev-vdW-DF2 relaxation of a slab, 5 runs (84 to 86 atoms): 71 to 651 s each on 16 vCPUs (AMD EPYC, Intel Xeon).", "rev-vdW-DF2 single point on a slab, with a search for lower electronic states, 3 runs (84 to 86 atoms): 73 to 595 s each on 16 vCPUs (AMD EPYC, Intel Xeon).", "r²SCAN+rVV10 single point on a slab, with a search for lower electronic states, 2 runs (84 to 86 atoms): 207 to 220 s each on 16 vCPUs (AMD EPYC).", "optB88-vdW single point on a slab, with a search for lower electronic states, 2 runs (84 to 86 atoms): 70 to 93 s each on 16 vCPUs (AMD EPYC).", "RPBE single point on a slab, with a search for lower electronic states, 2 runs (84 to 86 atoms): 80 to 96 s each on 16 vCPUs (AMD EPYC, Intel Xeon).", "rev-vdW-DF2 force constants of an adsorbate by finite differences in the DFT code (86 atoms): 263 s on 16 vCPUs (AMD EPYC)."]}